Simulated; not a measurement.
{"formula": "Na3YSc2S6", "space_group": "C2/m", "property": "orbital make-up of the electronic states", "method": {"name": "r²SCAN, with Löwdin's projections of the states", "program": "our DFT code", "known_error": "In our tests on 61 crystals, our DFT code and VASP agreed within 0.05 eV on a centre and 1 point on a share nine times in ten, but another choice of orbitals often changes a share by 10 to 60% of itself, and typically moves a centre by 0.1 eV, or by 0.3 for an early metal's d and 0.7 for a metal's p."}, "notes": ["Our DFT code projects the states on free atoms' orbitals, made orthogonal by Löwdin's method, and our own script averages over energy, so counts and shares are approximate.", "A shell's centre is the mean energy of the middle 80% of its filled states, over all its element's atoms, and its marks are the means around their 10% and 90% points. Its count includes its share of the bonds, so a formally empty shell has one too.", "Energies are from the valence-band top, and states are counted down to −17 eV. A shell may have gaps between its marks, so its centre is a mean and needn't be a level. Weight in a distant band can pull a mark far out, and the centre too.", "The shares of the highest filled and the lowest empty state are means over any states that are degenerate with them. Those within 0.3 eV can differ, since a flatter band nearby can outweigh that state.", "The rest of the states lies in shells that aren't named, such as most elements' outer s, or in no orbital, as between the atoms. Most metals' empty p shells aren't projected on, so their neighbours' counts and shares take in part of that weight.", "The d shells of Y and Sc are wide enough to take in part of the neighbours' states, so their weight in the filled states can be too high.", "The remaining notes are on the crystal's structure and ground state.", "The gap in r²SCAN is typically 20 to 30% too narrow, by our tests."], "structure": {"cell": {"a": 6.64, "b": 11.504, "c": 6.951, "beta": 108.61}, "sites": [["Na", "2a", 0, 0, 0], ["Na", "4g", 0, 0.3347, 0], ["Y", "2d", 0, 0.5, 0.5], ["Sc", "4h", 0, 0.167, 0.5], ["S", "4i", 0.2278, 0, 0.7212], ["S", "8j", 0.2467, 0.327, 0.7205]], "relaxed_in": "r²SCAN", "starting_structure": "a calculated one from the Alexandria database"}, "values": {"filled_shells": {"Y 4d": {"electrons_per_atom": 1.8, "centre_eV": null, "lower_mark_eV": null, "upper_mark_eV": -1.3}, "Sc 3d": {"electrons_per_atom": 1.6, "centre_eV": null, "lower_mark_eV": null, "upper_mark_eV": -1.2}, "S 3p": {"electrons_per_atom": 5.0, "centre_eV": -1.8, "lower_mark_eV": -3.1, "upper_mark_eV": -0.7}}, "shares_within_0.3_eV_of_the_valence_band_top_percent": {"S 3p": 96, "Sc 3d": 1, "Y 4d": 1, "the rest": 1}, "shares_within_0.3_eV_of_the_conduction_band_bottom_percent": {"Sc 3d": 64, "Y 4d": 18, "S 3p": 8, "the rest": 10}, "shares_of_the_highest_filled_state_percent": {"S 3p": 99, "the rest": 1}, "shares_of_the_lowest_empty_state_percent": {"Sc 3d": 63, "Y 4d": 20, "S 3p": 6, "the rest": 11}}, "ground_state": {"method": "r²SCAN", "program": "our DFT code", "energy_above_hull_meV_per_atom": 8, "magnetic_order": "none"}, "notes_on_the_results": {"notes": ["Part of Y 4d lies far down, among the s bands, which pull its lower mark down to −11.5 eV, and can pull its centre too, which comes out at −3.29 eV, so neither is given as a value.", "Part of Sc 3d lies far down, among the s bands, which pull its lower mark down to −8.5 eV, and can pull its centre too, which comes out at −2.35 eV, so neither is given as a value."]}, "run_times": {"this_property": ["Our DFT code, r²SCAN single point with density of states (12 atoms, 100 k-points, 900-point k-mesh for the density of states): 40 s on 16 vCPUs (Intel Xeon)."]}}